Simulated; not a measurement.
{"formula": "PtSi", "space_group": "Pnma", "property": "pair of antisites", "of": {"defect": "Pt and Si on each other's sites", "charge": 0}, "method": {"name": "r²SCAN supercell, relaxed in a fixed cell", "program": "dft", "known_error": "It wasn't checked against measurement; in seven tests a larger cell changed it by up to 0.34 eV, and may change it by more where the two atoms aren't neighbours or leave their sites."}, "notes": ["Two nearby atoms of unlike elements, from among Pt and Si, were exchanged in a supercell of 64 atoms that repeats every 10.9 Å, and all atoms were relaxed in the fixed cell.", "The values leave out spin–orbit coupling."], "structure": {"cell": {"a": 5.614, "b": 3.609, "c": 5.955}, "sites": [["Pt", "4c", 0.0065, 0.25, 0.194], ["Si", "4c", 0.3219, 0.25, 0.9176]], "relaxed_in": "r²SCAN", "starting_structure": "a measured one from the Crystallography Open Database"}, "values": {"energy_to_exchange_two_nearby_atoms_eV": 2.3}, "ground_state": {"method": "r²SCAN", "program": "dft", "energy_above_hull_meV_per_atom": 0, "magnetic_order": "none"}, "notes_on_the_results": {"notes": ["The cheapest pair is Pt–Si (2.42 Å), whose exchange takes 2.30 eV.", "The mean distance to the atoms that were nearest to each site goes from 2.53 to 2.55 Å with Si on Pt's site and from 2.53 to 2.68 Å with Pt on Si's site.", "A learned potential (PET-OMat) gave DFT its first guesses, and found no other low minimum by pushing the atoms around this pair, leaving aside any in which it goes back. Also relaxed: Pt–Si (2.53 Å), 0.33 eV higher; Pt–Si (2.44 Å), 0.40 eV higher; Pt–Si (2.66 Å), 0.58 eV higher."]}, "run_times": {"this_property": ["The learned potential PET-OMat, relaxations of a supercell with an antisite pair (64 atoms, 4 defect positions): 42 s on 16 vCPUs (AMD EPYC).", "r²SCAN relaxation in a fixed cell, 5 runs (64 atoms, 16 k-points): from 3.6 min (4 steps) to 8.1 min (11 steps) on 16 vCPUs, summing to 27 min.", "r²SCAN single point, 9 runs (64 atoms): from 2.2 min to 10 min (both of those: 16 k-points, spin-polarised) on 16 vCPUs, summing to 32 min.", "r²SCAN single point, 2 runs (8 atoms): 4 s (128 k-points) and 33 s (1,152 k-points) on 4 vCPUs.", "Together these used 16 vCPU-hours.", "Its runs, timed or not, include those on the perfect crystal."]}}